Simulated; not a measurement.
{"formula": "SmFeO3", "space_group": "Pnma", "property": "the gap and the moments in HISS, a hybrid with two range separations", "method": {"name": "a middle-range hybrid, starting from the crystal as relaxed in r²SCAN+U (U = 2.5 eV on Fe)", "program": "dft", "run_in": "HISS", "in_general": "HISS has exact exchange only at middle range (Lucero et al., 2012). Spin–orbit coupling and zero-point motion are left out. Allowing for those, in our tests it usually beat HSE06 in main-group semiconductors above 1.5 eV (tetrahedral ones mostly within 0.3), copper and silver halides, and wide-gap ionic crystals, though there it stays too narrow. Narrower gaps were too wide, and transition-metal oxides' by up to 3 eV. The DFT code gives the levels and the moments, and our own scripts find the band edges among them.", "caveats": ["The 4f electrons of Sm are held in the core, so these bands lack their levels, some of which may really lie inside a gap.", "The authors of HISS fitted its three parameters partly to the band gaps of a small set of solids, and this crystal may have been among them.", "Our PAW files hold the 4f electrons of Sm in the core, as those of a trivalent ion, so its 4f moments and levels are left out unless a method treats that shell by name."]}, "notes": ["The DFT code calculated the crystal as relaxed in r²SCAN+U, with no atom moved and in its magnetic order, in HISS, which has exact exchange only at middle range, on PBE: at most 36%, where two electrons are 0.8 Å apart, and none where they meet or are far apart.", "The 4f electrons of Sm are held in the core, so these bands lack their levels, some of which may really lie inside a gap."], "structure": {"cell": {"a": 5.626, "b": 7.716, "c": 5.384}, "sites": [["Sm", "4c", 0.061, 0.25, 0.5157], ["Fe", "4a", 0, 0, 0], ["O", "4c", 0.4697, 0.25, 0.4024], ["O", "8d", 0.2012, 0.5512, 0.3]], "relaxed_in": "r²SCAN+U (U = 2.5 eV on Fe)", "starting_structure": "a measured one from the Crystallography Open Database"}, "values": {"band_gap_by_HISS_in_eV": 4.6, "excess_of_the_least_direct_gap_over_the_band_gap_by_HISS_in_eV": 0}, "notes_on_the_results": {"notes": ["Band gap (HISS): 4.60 eV, direct, at the zone-boundary point k = (0, 0.5, 0.5). r²SCAN+U's own gap is 2.67 eV, and direct. Here k is in the reciprocal axes of the conventional cell.", "Moments in HISS: Fe 4.06 (3.93 before) μB, with a net moment of 0.00 μB per formula unit."]}, "run_times": {"this_calculation": ["HISS single point with band energies (20 atoms, 36 k-points, bands at 8 k-points, spin-polarised): 6.3 min on 16 vCPUs (AMD EPYC)."]}}